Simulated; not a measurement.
{"formula": "BiGa2IrO8", "space_group": "Cmmm", "property": "electric field gradients and quadrupole couplings", "method": {"name": "r²SCAN", "program": "dft", "known_error": "These runs use the DFT code's usual PAW data, as the ground state did."}, "notes": ["Spin–orbit coupling is left out, which can move the gradients at and beside Bi and Ir. In our tests it moved some heavy elements' by next to nothing, and Bi's in Bi₂Se₃ by over half.", "The gradients are those of the magnetic state, whose order, uneven filling of the orbitals or slight distortion can give a site a gradient or an asymmetry that the structure's symmetry forbids. Where it makes a site's atoms differ, the largest is given. An NQR line leaves out the hyperfine field of that order, which would split it.", "The gradient at Ir depends on how its open d shell is filled, which spin–orbit coupling, left out here, can change. In our tests on four salts of Fe with nearly degenerate d orbitals, the splittings were mostly 1.6 to 3 times too large.", "The remaining notes are on the crystal's structure and ground state.", "The magnetic orders were compared without spin–orbit coupling, which is strong on Ir, and can change which is lowest.", "r²SCAN can choose the wrong magnetic order, or give one to a crystal that really has none."], "caution": "Some of these results are doubtful; see the notes after them.", "structure": {"cell": {"a": 6.463, "b": 6.55, "c": 6.286}, "sites": [["Bi", "2a", 0, 0, 0], ["Ga", "4l", 0, 0.5, 0.2556], ["Ir", "2d", 0, 0, 0.5], ["O", "4g", 0.3195, 0, 0], ["O", "4h", 0.2997, 0, 0.5], ["O", "8n", 0, 0.1985, 0.2683]], "relaxed_in": "r²SCAN", "starting_structure": "a calculated one from the Alexandria database"}, "values": {"sites": {"Bi": {"Vzz_1e21_V_per_m2": 34.0, "asymmetry": 0.53, "Vzz_axis": "along b", "isotope": "209Bi", "quadrupole_coupling_size_MHz": 347, "highest_NQR_line_MHz": 56.5}, "Ga": {"Vzz_1e21_V_per_m2": -2.6, "asymmetry": 0.93, "isotope": "69Ga", "quadrupole_coupling_size_MHz": 10.8, "highest_NQR_line_MHz": 6.11}, "Ir": {"Vzz_1e21_V_per_m2": 18.1, "asymmetry": 0.27, "isotope": "191Ir", "quadrupole_coupling_size_MHz": 356, "highest_NQR_line_MHz": 180}, "O1": {"Vzz_1e21_V_per_m2": -10.5, "asymmetry": 0.64, "isotope": "17O", "quadrupole_coupling_size_MHz": 6.49, "highest_NQR_line_MHz": 1.82}, "O2": {"Vzz_1e21_V_per_m2": -8.56, "asymmetry": 0.83, "isotope": "17O", "quadrupole_coupling_size_MHz": 5.3, "highest_NQR_line_MHz": 1.44}, "O3": {"Vzz_1e21_V_per_m2": -10.7, "asymmetry": 0.26, "isotope": "17O", "quadrupole_coupling_size_MHz": 6.61, "highest_NQR_line_MHz": 1.96}}}, "ground_state": {"method": "r²SCAN", "program": "dft", "energy_above_hull_meV_per_atom": 35, "magnetic_order": "antiferromagnetic"}, "notes_on_the_results": {"notes": ["The gradients are for atoms at rest. Vzz is the tensor's principal value of largest size. A coupling is the size of eQVzz/h, for the isotope's tabulated quadrupole moment Q (Stone, IAEA, INDC(NDS)-0833, 2021, and for Bi arXiv:2503.19488). A site's number counts its element's sites in the structure's order.", "By Löwdin's projections in the DFT code, Bi's p orbital along the axis of Vzz holds 0.50 electrons, and the two across it 0.55 each on average. These counts move charge from anions to cations, so they compare only between sites with like neighbours, and to about 0.03 electron. In our tests an imbalance of under 0.2 electron followed the gradient poorly.", "The gradient at Ir is less sure than the known error says.", "Where the asymmetry is near 1, Vzz's sign and axis say little.", "The remaining notes are on the crystal's structure and ground state.", "Without a U, the gap in r²SCAN of a compound with moments on an open d shell can be several times too narrow.", "We don't give the band gap with spin–orbit coupling, which is in doubt."]}, "run_times": {"this_property": ["r²SCAN single point with electric field gradients (24 atoms, 128 k-points, spin-polarised): 64 s on 4 vCPUs (Intel Xeon).", "r²SCAN single point (24 atoms, 128 k-points, spin-polarised): 19 s on 16 vCPUs (AMD EPYC).", "Together these used 9.3 vCPU-minutes."]}}